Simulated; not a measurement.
{"formula": "CuInS2", "space_group": "P-4m2", "property": "barrier to an ion's migration", "of": {"ion": "Cu", "charge": 1, "mechanism": "vacancy", "path": "the easiest"}, "method": {"name": "r²SCAN in a supercell, on paths from nudged elastic bands in the learned potential PET-MAD", "program": "The DFT code, with UPET 0.3.1 and ASE 3.30 for the paths"}, "notes": ["The barrier is the least energy, above the lowest form of one isolated vacancy, at which the hops that were found join into an endless path. The energy to make the vacancy, its binding to other defects, and zero-point motion are left out.", "The supercell has 64 atoms and repeats every 11.1 Å, with the crystal's lattice held. The vacancy is made by removing Cu⁺, against a uniform background charge, so no polaron goes with it.", "The potential's own values, the neighbours at the saddle and the size corrections come from structures that the learned potential PET-MAD relaxed and DFT didn't. The potential was trained on r²SCAN, and has no notion of charge.", "Each energy has its own size correction, for the strain between the defect and its periodic copies, which the potential finds in a cell of 320 atoms.", "The search follows a limited number of forms and hops, and can miss a lower path.", "Fixed settings of the search for hops, unless a run says otherwise: BFGS relaxes the defect's forms to 0.015 eV/Å or for 150 steps, whichever comes first. A band starts with 5 to 9 images between its ends, and has springs of 1 eV/Å² and the improved tangent. FIRE moves it to 0.3 eV/Å or for 25 steps, and then, with its top image climbing and looser limits for the others, to 0.04 eV/Å or for 80 steps. A band that passes a resting place is split there. A top image that hasn't settled is then moved on its own, by BFGS. A hop is given up if its ends relax to other places, if over 0.12 eV/Å is left on its top image, or if an atom jumps over 2.2 Å between images. In a larger cell BFGS relaxes each form and saddle to 0.01 eV/Å or for 110 steps, with a saddle kept from moving along its band. Any band still running 120 minutes into the search is stopped, and so is any relaxation at 180 minutes.", "Fixed settings of DFT's correction of a hop: it takes up to 10 quasi-Newton steps, which start from the potential's force constants and move no atom over 0.2 Å. They end once the next is predicted to change the energy by under 0.02 eV, or 0.06 after the last that is allowed, and that change is added. A saddle whose first forces reach 0.15 eV/Å (rms) is also tested by a step off it, if any step is left.", "The remaining notes are on the crystal's structure and ground state.", "r²SCAN puts Cu's and Ag's filled d levels too high, so such a compound's gap is typically 0.6 to 1.1 eV too narrow, and can close."], "values": {"barrier_eV": 1.2, "path_crosses_the_crystal": "in the ab plane", "hops_calculated_in_DFT": [{"between": "two Cu sites", "length_Å": 3.93, "direction": "along a", "saddle_above_the_lowest_form_eV": 1.2}, {"between": "two Cu sites", "length_Å": 5.56, "direction": "along ⟨110⟩", "saddle_above_the_lowest_form_eV": 1.38}, {"between": "two Cu sites", "length_Å": 5.49, "direction": "along c", "saddle_above_the_lowest_form_eV": 1.39}], "neighbours_of_the_moving_ion": {"at_the_limiting_saddle": "3 S at 2.17 to 2.34 Å and 1 In at 2.79 Å", "nearest_other_atom_there": "S at 3.37 Å", "nearest_S_there_had_they_not_moved": "1.92 to 2.42 Å", "nearest_S_when_it_is_on_its_lattice_site": "4 at 2.31 Å"}, "size_correction_in_the_barrier_eV": -0.03, "by_the_learned_potential_alone": {"barrier_eV": 1.14, "energies_along_the_limiting_hop_without_size_correction_eV": [0.0, 0.17, 0.58, 1.06, 1.18, 1.06, 0.57, 0.18, 0.0], "limiting_hop_bows_by_Å": 1.0}}, "structure": {"cell": {"a": 3.932, "c": 5.49}, "sites": [["Cu", "1a", 0, 0, 0], ["In", "1c", 0.5, 0.5, 0.5], ["S", "2g", 0, 0.5, 0.2222]], "relaxed_in": "r²SCAN", "starting_structure": "a calculated one from the Open Quantum Materials Database"}, "ground_state": {"method": "r²SCAN", "program": "dft", "energy_above_hull_meV_per_atom": 0, "magnetic_order": "none"}, "notes_on_the_results": {"notes": ["For the lowest vacancy, the limiting saddle and the other saddles, DFT's energy is that of a structure which the potential relaxed and DFT didn't, since DFT's forces on it were already small.", "On the potential's vacancy and saddle, r²SCAN found forces of 0.03 eV/Å (rms), so small that the energy to be gained by relaxing was only estimated.", "Joining hops into one network in all three directions takes 1.39 eV, by a calculation that rests partly on structures which only the potential relaxed.", "In the supercell the potential has 1.18 eV for the saddle that limits its own easiest path, and on the same structures, with no atom moved, a second potential, PET-OMat, has 1.22 eV."]}, "run_times": {"this_property": ["The learned potential PET-MAD, relaxations and nudged elastic bands for a vacancy's hops (63 atoms, at least 3 paths, minima and saddles relaxed again with 319 atoms): 1.7 min on 16 vCPUs (AMD EPYC).", "The learned potential PET-MAD, finite-difference Hessian to precondition DFT's steps, 4 runs (63 atoms): 37 to 45 s each on 4 vCPUs (AMD EPYC), summing to 2.7 min.", "r²SCAN single point (63 atoms, 9 k-points, charged cell): 54 s on 4 vCPUs (AMD EPYC).", "r²SCAN single point, 3 runs (63 atoms, 9 k-points, charged cell): 17 to 23 s each on 16 vCPUs (AMD EPYC), summing to 58 s.", "Together these used 57 vCPU-minutes."]}}